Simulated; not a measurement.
{"formula": "SrNb2O6", "space_group": "Pbam", "property": "Seebeck coefficient against doping and temperature", "of": {"carriers": "electrons"}, "method": {"name": "Boltzmann equation at a constant relaxation time, on HSE06's bands with spin–orbit coupling, as our own script fitted them to its levels and r²SCAN's", "program": "The DFT code and BoltzTraP2 26.3.1", "known_error": "In our only tests with gaps over 1 eV in r²SCAN, on three oxides and TiCoSb, whose gaps reach 2.2 eV, it fell short of all 14 measured coefficients, typically by a third. Our checks add no k-points between the lines that a note describes, so a value can occasionally be off by several times what they show, above all where many bands cross near an edge, as in a supercell."}, "notes": ["Each mass is that of one parabolic band with as many electrons and the same conductivity or Seebeck coefficient.", "The values without an axis are for grains of all orientations side by side.", "While one sign of carrier conducts, the coefficient depends on how the relaxation time changes with energy, and not on its length. The second set of values has scattering in proportion to the density of states, which in doped crystals missed measurements by more, nearly always falling short, and sometimes had the wrong sign.", "The highest power factor is sought among the dopings of 10¹⁷ to 10²¹ per cm³ that give the coefficient the carriers' own sign, and leave the Fermi level within 0.5 eV of the gap.", "Doping only moves the Fermi level in the static crystal's bands, which is crude at 10²¹ per cm³. Phonon drag and polarons are left out, and whether the crystal can be so doped or so heated isn't calculated.", "The remaining notes are on the crystal's structure and ground state.", "In a wide-gap oxide of Ti, V, Nb, Ta, Mo or W, the gap in r²SCAN is typically 0 to 15% below the measured edge of absorption, by our tests."], "structure": {"cell": {"a": 5.862, "b": 10.669, "c": 3.847}, "sites": [["Sr", "2a", 0, 0, 0], ["Nb", "4h", 0.0452, 0.3519, 0.5], ["O", "4g", 0.1023, 0.3606, 0], ["O", "4h", 0.1031, 0.8024, 0.5], ["O", "4h", 0.2102, 0.54, 0.5]], "relaxed_in": "r²SCAN", "starting_structure": "a guess, made by putting other elements into another crystal's structure, and relaxing or resizing it with learned potentials"}, "values": {"net_doping_per_cm3": [1e+18, 1e+19, 1e+20, 1e+21], "seebeck_coefficient_microvolt_per_K": {"300 K": [-498, -302, -128, -35], "600 K": [-594, -396, -208, -66], "900 K": [-651, -453, -260, -98]}, "seebeck_coefficient_with_scattering_by_density_of_states_microvolt_per_K": {"300 K": [-448, -253, -87, -4], "600 K": [-535, -338, -151, -13], "900 K": [-586, -388, -195, -32]}, "seebeck_coefficient_by_axis_microvolt_per_K": {"a": {"300 K": [-493, -297, -122, -22], "600 K": [-580, -382, -192, -46], "900 K": [-632, -434, -241, -84]}, "b": {"300 K": [-496, -301, -128, -29], "600 K": [-591, -394, -206, -59], "900 K": [-646, -448, -254, -89]}, "c": {"300 K": [-499, -303, -130, -38], "600 K": [-596, -399, -211, -70], "900 K": [-654, -457, -264, -101]}}, "conductivity_over_relaxation_time_1e18_per_ohm_m_s": {"300 K": [0.036, 0.36, 3.5, 27], "600 K": [0.033, 0.33, 3.2, 25], "900 K": [0.03, 0.3, 2.9, 22]}, "conductivity_over_relaxation_time_by_axis_1e18_per_ohm_m_s": {"a": {"300 K": [0.013, 0.13, 1.2, 7.1], "600 K": [0.011, 0.11, 1.1, 6.4], "900 K": [0.0094, 0.093, 0.89, 5.7]}, "b": {"300 K": [0.017, 0.17, 1.7, 12], "600 K": [0.016, 0.16, 1.5, 11], "900 K": [0.014, 0.14, 1.3, 9.9]}, "c": {"300 K": [0.077, 0.77, 7.5, 62], "600 K": [0.072, 0.72, 7.1, 57], "900 K": [0.066, 0.65, 6.4, 51]}}, "fermi_level_above_the_conduction_band_bottom_eV": {"300 K": [-0.08, -0.02, 0.06, 0.29], "600 K": [-0.23, -0.11, 0.03, 0.27], "900 K": [-0.4, -0.22, -0.03, 0.24]}, "conductivity_mass_in_electron_masses": {"300 K": [0.78, 0.79, 0.82, 1.0], "600 K": [0.85, 0.85, 0.88, 1.1], "900 K": [0.95, 0.95, 0.98, 1.3]}, "seebeck_mass_in_electron_masses": {"300 K": [1.0, 1.0, 1.1, 1.2], "600 K": [1.1, 1.1, 1.1, 1.1], "900 K": [1.1, 1.1, 1.1, 1.2]}, "highest_power_factor_over_relaxation_time_1e10_W_per_m_K2_s": {"300 K": 5.7, "600 K": 16, "900 K": 25}, "doping_at_that_power_factor_per_cm3": {"300 K": 1e+20, "600 K": 3e+20, "900 K": 4e+20}, "seebeck_coefficient_at_that_power_factor_microvolt_per_K": {"300 K": -131, "600 K": -136, "900 K": -156}, "gap_of_these_bands_eV": 4.12}, "ground_state": {"method": "r²SCAN", "program": "dft", "energy_above_hull_meV_per_atom": 22, "magnetic_order": "none"}, "notes_on_the_results": {"notes": ["The bands are r²SCAN's, corrected by a fit to HSE06's own levels at 42 k-points. Near the edges the fit misses a point that is left out of it by about 2 meV, on average.", "The bands have a gap of 4.12 eV, against a gap of 3.12 eV in r²SCAN with spin–orbit coupling.", "Within 0.3 eV of their bottom, the conduction bands have minima at Γ (one valley).", "The sums count the calculated bands' states within 1.2 eV of the band edges, with BoltzTraP2's limit on the Fermi function's argument (fd._FD_XMAX) set to 60. For the second set, our script finds the mean squared velocity at each energy in bins of 0.005 meV, on up to eight randomly shifted k-meshes.", "BoltzTraP2 interpolated the bands from 783 k-points that symmetry leaves distinct, and misses further points near the edges by about 1 meV. The crystal's lattice planes lie up to 10.7 Å apart, so each k-point near a band edge was put on a line of 16 across the zone, at right angles to those planes. As a check, the sums were repeated with lines of half as many, and with a Fourier series that is smoother from one line to the next, each time with other random shifts. That changes the given tables of Seebeck coefficients and conductivities by 2% or less, with a coefficient's size taken as at least 86 μV/K and at most 500.", "The remaining notes are on the crystal's structure and ground state.", "The crystal lies 22 meV per atom above another structure of this formula, a measured one (COD 1530911) in space group P2_1/c."]}, "run_times": {"this_property": ["r²SCAN+SOC single point with band energies, 6 runs (18 atoms, 40 k-points): from 17 s (bands at 10 k-points) to 61 s (bands at 71 k-points) on 16 vCPUs, summing to 3.6 min.", "Gaussian-process model of a hybrid's correction to the bands, 3 runs: 1 to 2 s each on 4 vCPUs (Intel Xeon), summing to 4 s.", "HSE06+SOC single point with band energies, 3 runs (18 atoms, 30 k-points, light settings): from 57 s (bands at 12 k-points) to 86 s (bands at 9 k-points) on 32 vCPUs (Intel Xeon), summing to 3.6 min.", "r²SCAN+SOC single point with band energies, 6 runs (18 atoms, 40 k-points, bands at 96 k-points): 39 s to 3.6 min each on 16 vCPUs (Intel Xeon), summing to 8.4 min.", "BoltzTraP2, band interpolation and Boltzmann transport, 3 runs (18 atoms, 16 bands): from 37 s to 51 s (both of those: 783 irreducible k-points) on 4 vCPUs (Intel Xeon), summing to 2.2 min.", "BoltzTraP2, band interpolation and search for valleys (18 atoms, 16 bands, 213 irreducible k-points): 3 s on 4 vCPUs (Intel Xeon).", "Together these used 5.3 vCPU-hours."]}}